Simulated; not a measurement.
{"formula": "Ba8HfTi7O24", "space_group": "I4mm", "property": "Seebeck coefficient against doping and temperature", "of": {"carriers": "holes"}, "method": {"name": "Boltzmann equation at a constant relaxation time, on HSE06's bands with spin–orbit coupling, as our own script fitted them to its levels and r²SCAN's", "program": "The DFT code and BoltzTraP2 26.3.1", "known_error": "In our only tests with gaps over 1 eV in r²SCAN, on three oxides and TiCoSb, whose gaps reach 2.2 eV, it fell short of all 14 measured coefficients, typically by a third. Our checks add no k-points between the lines that a note describes, so a value can occasionally be off by several times what they show, above all where many bands cross near an edge, as in a supercell."}, "notes": ["But for a few atoms, the crystal's cell is nearly 8 copies of a smaller one. The smaller cell's bands and phonon branches are folded into this one's zone, so a gap may be direct, or a state or mode lie at Γ, only by that folding.", "Each mass is that of one parabolic band with as many holes and the same conductivity or Seebeck coefficient.", "While one sign of carrier conducts, the coefficient depends on how the relaxation time changes with energy, and not on its length. The second set of values has scattering in proportion to the density of states, which in doped crystals missed measurements by more, nearly always falling short, and sometimes had the wrong sign.", "The highest power factor is sought among the dopings of 10¹⁷ to 10²¹ per cm³ that give the coefficient the carriers' own sign, and leave the Fermi level within 0.5 eV of the gap.", "Doping only moves the Fermi level in the static crystal's bands, which is crude at 10²¹ per cm³. Phonon drag and polarons are left out, and whether the crystal can be so doped or so heated isn't calculated.", "The remaining notes are on the crystal's structure and ground state.", "The gap in r²SCAN is typically 20 to 30% too narrow, by our tests."], "caution": "Some of these results are doubtful; see the notes after them.", "values": {"net_doping_per_cm3": [1e+18, 1e+19, 1e+20, 1e+21], "seebeck_coefficient_microvolt_per_K": {"300 K": [636, 438, 245, 77], "600 K": [713, 515, 318, 129], "900 K": [757, 559, 361, 169]}, "seebeck_coefficient_with_scattering_by_density_of_states_microvolt_per_K": {"300 K": [590, 393, 206, 67], "600 K": [680, 482, 286, 98], "900 K": [717, 519, 321, 124]}, "seebeck_coefficient_by_axis_microvolt_per_K": {"a": {"300 K": [636, 438, 245, 76], "600 K": [711, 513, 316, 125], "900 K": [752, 553, 355, 162]}, "c": {"300 K": [null, null, null, null], "600 K": [null, null, null, 414], "900 K": [1005, 807, 606, 382]}}, "conductivity_over_relaxation_time_1e18_per_ohm_m_s": {"300 K": [0.018, 0.18, 1.7, 16], "600 K": [0.016, 0.16, 1.6, 14], "900 K": [0.014, 0.14, 1.4, 12]}, "conductivity_over_relaxation_time_by_axis_1e18_per_ohm_m_s": {"a": {"300 K": [0.026, 0.26, 2.6, 24], "600 K": [0.024, 0.24, 2.3, 21], "900 K": [0.02, 0.2, 2.0, 18]}, "c": {"300 K": [null, null, null, null], "600 K": [null, null, null, 0.53], "900 K": [0.00085, 0.0086, 0.089, 1.2]}}, "fermi_level_below_the_valence_band_top_eV": {"300 K": [-0.13, -0.07, 0.0, 0.11], "600 K": [-0.31, -0.19, -0.07, 0.09], "900 K": [-0.51, -0.34, -0.15, 0.06]}, "conductivity_mass_in_electron_masses": {"300 K": [1.6, 1.6, 1.6, 1.8], "600 K": [1.8, 1.8, 1.8, 2.0], "900 K": [2.1, 2.1, 2.1, 2.3]}, "seebeck_mass_in_electron_masses": {"300 K": [3.0, 3.0, 3.0, 2.6], "600 K": [2.7, 2.7, 2.7, 2.5], "900 K": [2.6, 2.6, 2.6, 2.4]}, "highest_power_factor_over_relaxation_time_1e10_W_per_m_K2_s": {"300 K": 13, "600 K": 26, "900 K": 36}, "doping_at_that_power_factor_per_cm3": {"300 K": 3e+20, "600 K": 6e+20, "900 K": 9e+20}, "seebeck_coefficient_at_that_power_factor_microvolt_per_K": {"300 K": 151, "600 K": 168, "900 K": 175}, "gap_of_these_bands_eV": 3.34}, "structure": {"cell": {"a": 8.004, "c": 16.408}, "sites": [["Ba", "8c", 0.2456, 0.2456, 0], ["Ba", "8c", 0.2483, 0.2483, 0.2525], ["Hf", "2a", 0, 0, 0.6262], ["Ti", "2a", 0, 0, 0.1311], ["Ti", "2a", 0, 0, 0.3797], ["Ti", "2a", 0, 0, 0.877], ["Ti", "4b", 0, 0.5, 0.1319], ["Ti", "4b", 0, 0.5, 0.3809], ["O", "2a", 0, 0, 0.2435], ["O", "2a", 0, 0, 0.4927], ["O", "2a", 0, 0, 0.7496], ["O", "2a", 0, 0, 0.9913], ["O", "4b", 0, 0.5, 0.2432], ["O", "4b", 0, 0.5, 0.4914], ["O", "8d", 0.2488, 0, 0.3715], ["O", "8d", 0.2488, 0, 0.1221], ["O", "8d", 0.2513, 0, 0.8718], ["O", "8d", 0.2582, 0, 0.6202]], "relaxed_in": "r²SCAN", "starting_structure": "an ordered model of a disordered alloy, made by putting other elements into a structure from the Materials Project or the Crystallography Open Database and relaxing it with the learned potential PET-OMat"}, "ground_state": {"method": "r²SCAN", "program": "dft", "energy_above_hull_meV_per_atom": 6, "magnetic_order": "none"}, "notes_on_the_results": {"notes": ["The bands are r²SCAN's, corrected by a fit to HSE06's own levels at 33 k-points. Near the edges the fit misses a point that is left out of it by about 2 meV, on average.", "The bands have a gap of 3.34 eV, against a gap of 2.25 eV in r²SCAN with spin–orbit coupling.", "Within 0.3 eV of their top, the valence bands have maxima at Γ (one valley), at the zone-boundary point k = (0, 0, 1) (one valley, 0.03 eV lower), at Γ (one valley, shared by 2 bands, 0.24 eV lower) and at the zone-boundary point k = (0, 0, 1) (one valley, shared by 2 bands, 0.29 eV lower). Here k is in the reciprocal axes of the conventional cell. Valleys with a barrier of under 15 meV between them count as one. Where two bands cross, the interpolation can make the crossing look like a valley.", "The sums count the calculated bands' states within 1.2 eV of the band edges, with BoltzTraP2's limit on the Fermi function's argument (fd._FD_XMAX) set to 60. For the second set, our script finds the mean squared velocity at each energy in bins of 0.005 meV, on up to eight randomly shifted k-meshes.", "BoltzTraP2 interpolated the bands from 136 k-points that symmetry leaves distinct, and misses further points near the edges by about 1 meV. The crystal's lattice planes lie up to 8.2 Å apart, so each k-point near a band edge was put on a line of 12 across the zone, at right angles to those planes. As a check, the sums were repeated with lines of half as many, and with a Fourier series that is smoother from one line to the next, each time with other random shifts. That changes the given tables of Seebeck coefficients and conductivities by 5% or less, with a coefficient's size taken as at least 86 μV/K and at most 500. Any that it changes by over 5%, or doesn't give, is null, as is an axis's coefficient wherever its conductivity is. So is any mass or power factor that rests on one, or itself changes by over 10%, or whose best doping isn't settled. The values along an axis are null wherever it conducts under 2% as well as the best, since the fit's errors of a few meV can exceed the bands' own dispersion along it.", "The values without an axis are for grains of all orientations side by side. It can conduct under 5% as well along c as it does at best, so the coefficient there is of little use."]}, "run_times": {"this_property": ["r²SCAN+SOC single point with band energies, 8 runs (40 atoms, 16 k-points): from 34 s (bands at 3 k-points) to 2.8 min (bands at 26 k-points) on 16 vCPUs, summing to 12 min.", "Gaussian-process model of a hybrid's correction to the bands, 3 runs: 1 to 2 s each on 4 vCPUs (AMD EPYC), summing to 5 s.", "HSE06+SOC single point with band energies, 5 runs (40 atoms, 9 k-points, bands at 6 k-points, light settings): 6.2 to 8.0 min each on 32 vCPUs (AMD EPYC), summing to 34 min.", "BoltzTraP2, band interpolation and Boltzmann transport, 3 runs (40 atoms, 60 bands): from 44 s to 48 s (both of those: 136 irreducible k-points) on 4 vCPUs (Intel Xeon), summing to 2.3 min.", "BoltzTraP2, band interpolation and search for valleys (40 atoms, 60 bands, 89 irreducible k-points): 3 s on 4 vCPUs (Intel Xeon).", "Together these used 22 vCPU-hours."]}}